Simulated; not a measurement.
{"formula": "La3Ru2Pd", "space_group": "P4/mmm", "property": "optical response and colour of a metal", "method": {"name": "r²SCAN", "program": "dft", "known_error": "In our tests on 21 metals, its reflectance near 633 nm missed the measured one by 4 percentage points in the median, but by 19 to 28 in copper, TiN and AuAl₂, and in an earlier test by 38 in VN."}, "notes": ["The spectrum is that of independent particles, without local fields or spin–orbit coupling. The free electrons' damping isn't calculated, but taken as 0.1 eV. The transitions between bands are smeared by 0.1 eV, and their lifetimes, which would smooth peaks and dips, are left out.", "A reflectance is a flat surface's at normal incidence, and the colour is that of its mirror reflection in daylight. They and ε are means over polarisations. The film is free-standing and has that mean ε, and the sunlight is AM1.5G. The sphere is far smaller than the wavelength, and a value for a range is a mean over photon energy.", "r²SCAN misplaces the f levels of La, so the transitions from or to them are unreliable.", "The lowest plasmon is taken as the first energy at which ε₁ rises through zero with an ε₂ under 2, or under 5 if that zero is sharp. The strongest peak of energy loss can lie far higher. Over 8 eV ε₁ often grazes zero, so the plasmon can be many eV wide, and another zero could have counted. Its energy hasn't been tested against measurement."], "values": {"unscreened_plasma_energy_of_free_electrons_eV": 3.9, "least_unscreened_plasma_energy_over_polarisations_eV": 2.18, "polarisation_of_plasmon_and_onset": "across c", "lowest_plasmon_eV": 10.92, "interband_onset_eV": null, "reflectance_percent": {"450 nm": 53, "550 nm": 53, "633 nm": 54, "650 nm": 54}, "permittivity_at_633_nm": {"ε1": 1.3, "ε2": 22}, "interband_ε2": {"0.5 eV": 69, "0.75 eV": 42, "1 eV": 32, "1.25 eV": 27, "1.5 eV": 28, "2 eV": 21, "3 eV": 16, "5 eV": 8.7}, "colour_CIELAB": {"L*": 78, "a*": 0, "b*": 1, "C*": 1}, "sunlight_absorbed_by_an_opaque_piece_percent": 42, "daylight_through_a_10_nm_film_percent": 21, "width_of_hyperbolic_range_eV": 0.0, "absorption_of_a_small_sphere_in_water_um2_per_um3": {"400 to 700 nm": 13, "700 to 1350 nm": 5.1}, "mean_interband_ε2_from_800_to_2500_nm": 37}, "structure": {"cell": {"a": 3.511, "c": 11.211}, "sites": [["La", "1a", 0, 0, 0], ["La", "2g", 0, 0, 0.3232], ["Ru", "2h", 0.5, 0.5, 0.1642], ["Pd", "1d", 0.5, 0.5, 0.5]], "relaxed_in": "r²SCAN", "starting_structure": "a calculated one from the Alexandria database"}, "ground_state": {"method": "r²SCAN", "program": "dft", "energy_above_hull_meV_per_atom": 107, "magnetic_order": "none"}, "notes_on_the_results": {"notes": ["The free electrons' plasma energy is 3.90 eV (4.5 across c and 2.2 along c). The plasmon is given for light polarised across c, where the crystal conducts best. That polarisation's ε₁ first rises through zero at 1.42 eV, but with an ε₂ of 24 that is too damped to count as a plasmon. The lowest zero that is sharp, or has little loss, is the plasmon at 10.92 eV.", "For light polarised across c, the ε₂ of the transitions between bands is already over 1 at 0.3 eV, the lowest energy that is looked at, so no onset is given. A clear window, in which it stays under 1 just above the plasmon, is looked for only where the plasmon lies under 5 eV.", "At 633 nm, by axis, ε is 2.4 + 20i across c and −0.83 + 24i along c. Depending on the polarisation, it reflects 52% across c and 57% along c, a contrast of 5 points.", "The absorption of a small sphere of it in water has no strong, clear peak between 0.5 and 5 eV, but rises to 61 μm² per μm³ by 5 eV. The sphere's plasmon needs ε₁ near −3.5 and a small ε₂.", "From 0.91 eV to 1.42 eV, ε₁ is negative for one polarisation and positive for another, and that is the widest of several such stretches. But to count as hyperbolic it has to be larger in size than ε₂ in both, and no such range is 0.05 eV wide. Within that stretch it comes nearest at 1.10 eV, where ε is −6.6 + 30i across c and 7.4 + 33i along c."]}, "run_times": {"this_property": ["r²SCAN single point with independent-particle optics (6 atoms, 432 k-points, 133 bands, k·p interpolation between the k-points): 58 s on 4 vCPUs (AMD EPYC)."]}}